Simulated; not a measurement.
{"formula": "ZnO", "space_group": "R3m", "property": "band gap under pressure", "method": {"name": "r²SCAN, from cells of slightly less and more volume with the shape and atoms relaxed, at 0 K", "program": "dft", "known_error": "In our tests of r²SCAN on nine mostly stiff crystals without moments, the gap's dE/d ln V was on average 1.0 eV from the measured one and its dE/dP 7 meV per GPa, though a soft crystal's error per GPa can be many times that."}, "notes": ["The remaining notes are on the crystal's structure and ground state.", "The gap of an oxide of Zn, Cd, In or tetravalent Sn in r²SCAN is often half the real one."], "values": {"gap_slope_with_pressure_meV_per_GPa": 9.6, "gap_slope_with_log_volume_eV": -1.44, "least_direct_gap_slope_with_log_volume_eV": -1.44, "hydrostatic_bulk_modulus_GPa": 150}, "measured": ["Measured on ZnO (zincite, P63mc): bulk modulus 139.4 GPa (polycrystal, 298 K, adiabatic, 99% dense, ultrasonic interferometry).", "Measured on ZnO (wurtzite, P63mc): bulk modulus 144 GPa (single crystal, average computed from measured stiffnesses).", "Measured on ZnO (zincite, P63mc): bulk modulus 138.9 GPa (polycrystal, 298 K, isothermal, 99% dense, ultrasonic interferometry).", "Measured on ZnO (P63mc): pressure slope of the gap 23.5 meV/GPa.", "Measured on ZnO (P63mc): pressure slope of the gap 24.7 meV/GPa.", "Measured on ZnO (wurtzite, P63mc): pressure slope of the gap 24.7 meV/GPa (6 K, A valence band)."], "structure": {"cell": {"a": 3.226, "c": 31.421}, "sites": [["Zn", "3a", 0, 0, 0], ["Zn", "3a", 0, 0, 0.1666], ["Zn", "3a", 0, 0, 0.4167], ["Zn", "3a", 0, 0, 0.5832], ["O", "3a", 0, 0, 0.0629], ["O", "3a", 0, 0, 0.2294], ["O", "3a", 0, 0, 0.4795], ["O", "3a", 0, 0, 0.6461]], "relaxed_in": "r²SCAN", "starting_structure": "a calculated one from the Open Quantum Materials Database"}, "ground_state": {"method": "r²SCAN", "program": "dft", "energy_above_hull_meV_per_atom": 0, "band_gap_eV": 1.18, "magnetic_order": "none"}, "notes_on_the_results": {"notes": ["With 2% less and more volume (steps of 0.02 in ln V), and the shape and atoms relaxed, the pressure changes by +3.14 and −2.87 GPa, which is a bulk modulus of 150 GPa. Each 1% of volume changes a by 0.34% and c by 0.33%.", "The r²SCAN gap changes by +29 meV when squeezed and by −29 meV when stretched, so dE/d ln V is −1.44 eV and dE/dP is 9.6 meV per GPa.", "The gap stays direct, so the least direct gap has nearly the same slope."]}, "run_times": {"this_property": ["r²SCAN relaxation in a fixed cell, 5 runs (8 atoms, 432 k-points): from 11 s (1 step) to 18 s (3 steps) on 4 vCPUs (AMD EPYC), summing to 77 s.", "r²SCAN single point with band energies, 3 runs (8 atoms, 98 k-points): from 8 s (bands at 41 k-points) to 8 s (bands at 35 k-points) on 4 vCPUs (AMD EPYC), summing to 24 s.", "Together these used 6.7 vCPU-minutes."]}}